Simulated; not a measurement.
{"formula": "LiEu2Al(CN2)4", "space_group": "C2/c", "property": "Bader charges", "method": {"name": "r²SCAN, with Bader's analysis of the density", "program": "our DFT code", "known_error": "In our tests on over 100 crystals, our DFT code's and VASP's mean charges of an element differed by 0.01 e in the median, and by about 0.3 e at most, in perchlorates, where our DFT code's match a calculation with all the electrons."}, "notes": ["Sites are numbered by element in the order of the structure's list, and are given only where an element's atoms differ by 0.05 e or more.", "A Bader charge is not an oxidation state: in a salt it's usually smaller, and in an alloy it also counts how the atoms share the space.", "Our own script averages the atoms' charges, and gives any maximum of the density on a bond between two like atoms of a non-metal or metalloid to those atoms.", "The remaining notes are on the crystal's structure and ground state.", "r²SCAN can make the volume of a compound of divalent Eu 5% too small.", "r²SCAN puts europium's filled 4f states too high, so the real gap may be much wider than r²SCAN's.", "r²SCAN can choose the wrong magnetic order, or give one to a crystal that really has none."], "caution": "The crystal's structure or ground state is in some doubt; see the notes after the results.", "structure": {"cell": {"a": 7.188, "b": 19.816, "c": 7.189, "beta": 119.97}, "sites": [["Li", "4e", 0, 0.1304, 0.25], ["Eu", "4e", 0, 0.6272, 0.25], ["Eu", "4e", 0, 0.8728, 0.25], ["Al", "4e", 0, 0.3676, 0.25], ["C", "8f", 0.1261, 0.2511, 0.1239], ["C", "8f", 0.2348, 0.4787, 0.4833], ["N", "8f", 0.1208, 0.3139, 0.1285], ["N", "8f", 0.1345, 0.1904, 0.1162], ["N", "8f", 0.2211, 0.4156, 0.4704], ["N", "8f", 0.2471, 0.0389, 0.9993]], "relaxed_in": "r²SCAN", "starting_structure": "a calculated one from the Open Quantum Materials Database"}, "values": {"mean_charges_e": {"Li": 0.9, "Eu": 1.62, "Al": 2.52, "C": 1.77, "N": -1.72}, "charges_of_unlike_sites_e": {"N1": -1.81, "N2": -1.63, "N3": -1.83, "N4": -1.61}, "mean_basin_volumes_Å3": {"Li": 3.5, "Eu": 18.9, "Al": 3.9, "C": 7.0, "N": 18.5}}, "ground_state": {"method": "r²SCAN", "program": "our DFT code", "energy_above_hull_meV_per_atom": 7, "magnetic_order": "ferromagnetic", "kind_of_order_is_decided_in_this_method": false}, "notes_on_the_results": {"notes": ["The remaining notes are on the crystal's structure and ground state.", "The magnetic order is undecided, since the lowest states are too close to rank with confidence.", "The gap depends on the order: in r²SCAN and on the same k-points, another state, with opposed spins and no net moment, has a gap that is 0.09 eV wider."]}, "run_times": {"this_property": ["Our DFT code, r²SCAN single point with Bader charges (32 atoms, 96 k-points, spin-polarised): 2.5 min on 16 vCPUs (Intel Xeon)."]}}